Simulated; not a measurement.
{"formula": "ErCuS2", "space_group": "Pnma", "property": "refractive index and optical absorption", "method": {"name": "r²SCAN by independent particles, moved to HSE06's gap, without excitons, local fields, phonons or spin–orbit coupling", "program": "our DFT code"}, "notes": ["The 4f electrons of Er are held in the core, so every transition from or to them is missing, and the real crystal can absorb light below these onsets.", "The onsets share the error of HSE06's gap. In our tests on 80 compounds of Cu or Ag, HSE06 missed the measured gap by 0.35 eV on average, and was usually too narrow.", "The remaining notes are on the crystal's structure and ground state.", "Er is calculated as trivalent, with its 4f electrons held in the core, so their moment and levels are left out. Its PAW file is pslibrary's, regenerated with an added f projector that was set by agreement with VASP.", "r²SCAN puts Cu's and Ag's filled d levels too high, so such a compound's gap is typically 0.6 to 1.1 eV too narrow, and can close."], "structure": {"cell": {"a": 13.279, "b": 3.911, "c": 6.214}, "sites": [["Er", "4c", 0.1341, 0.25, 0.0003], ["Cu", "4c", 0.4556, 0.25, 0.1216], ["S", "4c", 0.2956, 0.25, 0.2594], ["S", "4c", 0.4604, 0.25, 0.744]], "relaxed_in": "r²SCAN", "starting_structure": "a calculated one from the Materials Project"}, "values": {"refractive_index_at_long_wavelengths": 2.58, "electronic_permittivity": 6.65, "refractive_index_at_589_nm": 2.78, "refractive_index_at_589_nm_by_polarisation": {"along a": 2.66, "along b": 2.83, "along c": 2.84}, "birefringence_at_long_wavelengths": 0.119, "birefringence_at_589_nm": 0.177, "abbe_number": null, "onset_of_direct_absorption_at_1_per_μm_eV": 2.97, "onset_above_band_gap_eV": 0.32, "onset_of_direct_absorption_at_10_per_μm_eV": 3.36, "direct_absorption_at_589_nm_per_μm": 0, "efficiency_of_an_ideal_solar_cell_0.5_μm_thick_by_direct_absorption_percent": 4.5}, "ground_state": {"method": "r²SCAN", "program": "our DFT code", "energy_above_hull_meV_per_atom": 0, "magnetic_order_without_4f_moments": "none"}, "notes_on_the_results": {"notes": ["Every transition is moved up by 0.74 eV, which makes the least direct gap 2.73 eV, as in HSE06. The band gap in HSE06 is 2.65 eV, and without phonons nothing is absorbed between the two.", "The transition across r²SCAN's least direct gap, at Γ, is forbidden or nearly so: its Kane energy 2|p|²/m is under 0.01 eV. The first transition at that point whose mean Kane energy is 1 eV or more lies 0.69 eV higher.", "Some polarisation reaches 1 per μm at 2.93 eV, and at 3.06 eV all of them do, a spread of 0.13 eV. By axis, it is first reached at 3.06 eV along a, 2.93 eV along b and 3.00 eV along c.", "Up to 10 eV, the mean ε₂, smoothed, has peaks of 8.4 at 3.9 eV, 6.9 at 5.9 eV and 7.4 at 7.5 eV.", "The mean index rises by 0.1914 from 656 to 486 nm, for an Abbe number of 9.3, which doesn't count, since the crystal absorbs at or near those wavelengths.", "Sunlight (AM1.5G) offers 4.5 mA/cm² above the band gap of 2.65 eV, of which a film 500 nm thick on a mirror, with no reflection at its front, absorbs 2.1 by direct transitions. With only the radiative loss of a perfect absorber with that gap, a film's efficiency would be 4.5%.", "The remaining notes are on the crystal's structure and ground state.", "The crystal's relaxation began in space group P2_12_12_1 with 16 atoms in the primitive cell, and ended within 0.03 Å of the higher symmetry of space group Pnma."], "on_the_method": {"known_error": "We have no test with 4f electrons held in the core, and in our tests on 54 other crystals with direct gaps over 1.2 eV, it missed the refractive index measured below the gap by 3% on average."}}, "run_times": {"this_property": ["Our DFT code, HSE06 single point with band energies (16 atoms, 30 k-points, bands at 6 k-points): 3.2 min on 16 vCPUs (AMD EPYC).", "Our DFT code, r²SCAN single point with independent-particle optics, 2 runs (16 atoms, 60 k-points): 27 s (1 k-point for the optics, 46 empty bands) and 9.0 min (83 empty bands) on 4 vCPUs (AMD EPYC).", "Together these used 90 vCPU-minutes."]}}